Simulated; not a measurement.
{"formula": "LuSc(BO3)2", "space_group": "R-3", "property": "orbital make-up of the electronic states", "method": {"name": "r²SCAN, with Löwdin's projections of the states", "program": "our DFT code", "known_error": "In our tests on 61 crystals, our DFT code and VASP agreed within 0.05 eV on a centre and 1 point on a share nine times in ten, but another choice of orbitals often changes a share by 10 to 60% of itself, and typically moves a centre by 0.1 eV, or by 0.3 for an early metal's d and 0.7 for a metal's p."}, "notes": ["Our DFT code projects the states on free atoms' orbitals, made orthogonal by Löwdin's method, and our own script averages over energy, so counts and shares are approximate.", "A shell's centre is the mean energy of the middle 80% of its filled states, over all its element's atoms, and its marks are the means around their 10% and 90% points. Its count includes its share of the bonds, so a formally empty shell has one too.", "What a shell has below the lowest energy that is counted, as in the 2s bands of N, O and F, is left out, so its count can be short.", "Energies are from the valence-band top, and states are counted down to −12 eV. A shell may have gaps between its marks, so its centre is a mean and needn't be a level. Weight in a distant band can pull a mark far out, and the centre too.", "The shares of the highest filled and the lowest empty state are means over any states that are degenerate with them. Those within 0.3 eV can differ, since a flatter band nearby can outweigh that state.", "The rest of the states lies in shells that aren't named, such as most elements' outer s, or in no orbital, as between the atoms. Most metals' empty p shells aren't projected on, so their neighbours' counts and shares take in part of that weight.", "The d shells of Lu and Sc are wide enough to take in part of the neighbours' states, so their weight in the filled states can be too high.", "r²SCAN puts Lu's filled 4f levels too high, so their centre is too shallow, and their share of the highest filled states can be too high.", "These states are calculated without spin–orbit coupling, which would split Lu 4f.", "The remaining notes are on the crystal's structure and ground state.", "The gap in r²SCAN is typically 20 to 30% too narrow, by our tests."], "structure": {"cell": {"a": 4.838, "c": 15.722}, "sites": [["Lu", "3a", 0, 0, 0], ["Sc", "3b", 0, 0, 0.5], ["B", "6c", 0, 0, 0.2465], ["O", "18f", 0.0131, 0.291, 0.2475]], "relaxed_in": "r²SCAN", "starting_structure": "a calculated one from the Materials Project"}, "values": {"filled_shells": {"Lu 5d": {"electrons_per_atom": 1.1, "centre_eV": -3.26, "lower_mark_eV": -5.6, "upper_mark_eV": -1.1}, "Lu 4f": {"electrons_per_atom": 14.0, "centre_eV": -1.78, "lower_mark_eV": -2.2, "upper_mark_eV": -1.3}, "Sc 3d": {"electrons_per_atom": 1.1, "centre_eV": -3.08, "lower_mark_eV": -5.6, "upper_mark_eV": -0.9}, "B 2p": {"electrons_per_atom": 1.0, "centre_eV": -4.45, "lower_mark_eV": -5.2, "upper_mark_eV": -2.9}, "O 2p": {"electrons_per_atom": 4.9, "centre_eV": -2.7, "lower_mark_eV": -5.5, "upper_mark_eV": -0.6}}, "shares_within_0.3_eV_of_the_valence_band_top_percent": {"O 2p": 89, "Lu 4f": 6, "Sc 3d": 2, "Lu 5d": 1, "the rest": 1}, "shares_within_0.3_eV_of_the_conduction_band_bottom_percent": {"Sc 3d": 88, "O 2p": 4, "Lu 5d": 3, "B 2p": 3, "the rest": 2}, "shares_of_the_highest_filled_state_percent": {"O 2p": 91, "Lu 4f": 7, "the rest": 1}, "shares_of_the_lowest_empty_state_percent": {"Sc 3d": 86, "Lu 5d": 7, "B 2p": 3, "O 2p": 2, "the rest": 2}}, "ground_state": {"method": "r²SCAN", "program": "our DFT code", "energy_above_hull_meV_per_atom": 4, "magnetic_order": "none"}, "run_times": {"this_property": ["Our DFT code, r²SCAN single point with density of states (10 atoms, 6×6×6 k-mesh, 14×14×14 k-mesh for the density of states): 12 s on 16 vCPUs (Intel Xeon)."]}}